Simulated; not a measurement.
{"formula": "CaCr(PO4)2", "space_group": "P-3", "property": "band gap", "method": {"name": "HSE06, without phonons or spin–orbit coupling", "program": "dft", "known_error": "In our tests on 44 magnetic insulators of 3d metals, HSE06 missed the measured gap, mostly an edge of absorption, by 0.7 eV on average, and was usually too wide."}, "notes": ["The least direct gap is taken within one spin.", "HSE06's band edges were sought on its k-mesh, at points where the ground state's bands lie at or near their edges, and where its own levels pointed to a narrower gap. So a place that symmetry doesn't fix is usually taken from those bands, and is only rough.", "HSE06 can hold up moments and open a false gap in a compound that is really a metal, as many with one d electron or a mixed valence are.", "Coordinates of k are in the reciprocal axes of the conventional cell.", "The remaining notes are on the crystal's structure and ground state.", "r²SCAN+U can choose the wrong magnetic order, or give one to a crystal that really has none."], "caution": "The crystal's structure or ground state is in some doubt; see the notes after the results.", "values": {"band_gap_eV": 1.79, "gap_type": "indirect", "valence_top_at": "near k = (0.24, 0.28, 0.18)", "conduction_bottom_at": "Γ", "least_direct_gap_eV": 1.98, "least_direct_gap_at": "Γ", "sizes_of_the_largest_moments_within_atomic_spheres_μB": {"Cr": 1.72}}, "structure": {"cell": {"a": 4.781, "c": 6.858}, "sites": [["Ca", "1a", 0, 0, 0], ["Cr", "1b", 0, 0, 0.5], ["P", "2d", "1/3", "2/3", 0.2584], ["O", "2d", "1/3", "2/3", 0.0387], ["O", "6g", 0.0574, 0.3377, 0.3309]], "relaxed_in": "r²SCAN+U (U = 1 eV on Cr)", "starting_structure": "a calculated one from the Alexandria database"}, "ground_state": {"method": "r²SCAN+U", "program": "dft", "energy_above_hull_meV_per_atom": 74, "band_gap_eV": 0.41, "magnetic_order": "ferromagnetic", "kind_of_order_is_decided_in_this_method": false}, "notes_on_the_results": {"notes": ["Both edges belong to the majority spin.", "The remaining notes are on the crystal's structure and ground state.", "Another structure of this formula, one from Alexandria in space group C2/m, lies 61 meV per atom below the crystal.", "The magnetic order is undecided, since the lowest states are too close to rank with confidence.", "The gap depends on the order: in r²SCAN+U and on the same k-points, another state, with opposed spins and no net moment, has a gap that is 0.05 eV wider."]}, "run_times": {"this_property": ["HSE06 single point with band energies (12 atoms, 48 k-points, bands at 5 k-points, spin-polarised): 21 s on 16 vCPUs (Intel Xeon)."]}}